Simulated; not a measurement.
{"formula": "Ca2Ag6Al3", "space_group": "R-3c", "property": "optical response and colour of a metal", "method": {"name": "r²SCAN", "program": "dft", "known_error": "In our tests on 21 metals, its reflectance near 633 nm missed the measured one by 4 percentage points in the median, but by 19 to 28 in copper, TiN and AuAl₂, and in an earlier test by 38 in VN."}, "notes": ["The spectrum is that of independent particles, without local fields or spin–orbit coupling. The free electrons' damping isn't calculated, but taken as 0.1 eV. The transitions between bands are smeared by 0.1 eV, and their lifetimes, which would smooth peaks and dips, are left out.", "A reflectance is a flat surface's at normal incidence, and the colour is that of its mirror reflection in daylight. They and ε are means over polarisations. The film is free-standing and has that mean ε, and the sunlight is AM1.5G. The sphere is far smaller than the wavelength, and a value for a range is a mean over photon energy. The dip is the lowest clear local minimum from 390 to 750 nm, and its place is only rough.", "r²SCAN puts the filled d bands of Ag too high, so any transitions from them begin too low, in a true metal by some tenths of an eV.", "The lowest plasmon is taken as the first energy at which ε₁ rises through zero with an ε₂ under 2, or under 5 if that zero is sharp. The strongest peak of energy loss can lie far higher. Over 8 eV ε₁ often grazes zero, so the plasmon can be many eV wide, and another zero could have counted. Its energy hasn't been tested against measurement."], "values": {"unscreened_plasma_energy_of_free_electrons_eV": 3.46, "least_unscreened_plasma_energy_over_polarisations_eV": 3.4, "polarisation_of_plasmon_and_onset": "none, as they are those of the mean ε", "lowest_plasmon_eV": 9.32, "interband_onset_eV": null, "reflectance_percent": {"450 nm": 53, "550 nm": 67, "633 nm": 69, "650 nm": 69}, "permittivity_at_633_nm": {"ε1": -13, "ε2": 17}, "dip_in_reflectance": {"wavelength_nm": 440, "reflectance_percent": 52}, "interband_ε2": {"0.5 eV": 69, "0.75 eV": 58, "1 eV": 54, "1.25 eV": 40, "1.5 eV": 27, "2 eV": 16, "3 eV": 9.8, "5 eV": 4.6}, "plasmonic_quality_−ε1/ε2_at_633_nm": 0.74, "colour_CIELAB": {"L*": 85, "a*": -2, "b*": 11, "C*": 11}, "sunlight_absorbed_by_an_opaque_piece_percent": 32, "daylight_through_a_10_nm_film_percent": 30, "width_of_hyperbolic_range_eV": 0.0, "absorption_of_a_small_sphere_in_water_um2_per_um3": {"400 to 700 nm": 22, "700 to 1350 nm": 4.0}, "mean_interband_ε2_from_800_to_2500_nm": 49}, "structure": {"cell": {"a": 8.326, "c": 22.137}, "sites": [["Ca", "12c", 0, 0, 0.0911], ["Ag", "36f", 0.015, 0.3687, 0.3493], ["Al", "18e", 0.1932, 0, 0.25]], "relaxed_in": "r²SCAN", "starting_structure": "a guess, made by putting other elements into another crystal's structure, and relaxing or resizing it with learned potentials"}, "ground_state": {"method": "r²SCAN", "program": "dft", "energy_above_hull_meV_per_atom": 0, "magnetic_order": "none"}, "notes_on_the_results": {"notes": ["The free electrons' plasma energy is 3.46 eV (3.4 across c and 3.6 along c). With the transitions between bands, the lowest plasmon lies at 9.32 eV, where the mean ε₁ rises through zero and ε₂, with the free electrons' part, is 1.5.", "The mean ε₂ of the transitions between bands is already over 1 at 0.3 eV, the lowest energy that is looked at, so no onset is given. A clear window, in which it stays under 1 just above the plasmon, is looked for only where the plasmon lies under 5 eV.", "At 633 nm, depending on the polarisation, it reflects 67% across c and 72% along c, a contrast of 5 points.", "Between 0.5 and 5 eV, a small sphere of it in water absorbs with its most prominent peak at 4.12 eV, where its cross-section for each volume is 101 μm² per μm³ and ε is −2.9 + 3.4i for the polarisation that absorbs most. The sphere's plasmon needs ε₁ near −3.5 and a small ε₂.", "From 0.69 eV to 0.87 eV, ε₁ is negative for one polarisation and positive for another. But to count as hyperbolic it has to be larger in size than ε₂ in both, and no such range is 0.05 eV wide. Within that stretch it comes nearest at 0.78 eV, where ε is −8.1 + 58i across c and 5.9 + 67i along c."]}, "run_times": {"this_property": ["r²SCAN single point with independent-particle optics (22 atoms, 162 k-points, 81-point k-mesh for the optics, 291 bands, k·p interpolation between the k-points): 94 s on 16 vCPUs (Intel Xeon)."]}}